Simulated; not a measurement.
{"formula": "Na2Li5Sn4", "space_group": "R-3m", "property": "optical response and colour of a metal", "method": {"name": "r²SCAN", "program": "dft", "known_error": "In our tests on 21 metals, its reflectance near 633 nm missed the measured one by 4 percentage points in the median, but by 19 to 28 in copper, TiN and AuAl₂, and in an earlier test by 38 in VN."}, "notes": ["The spectrum is that of independent particles, without local fields or spin–orbit coupling. The free electrons' damping isn't calculated, but taken as 0.1 eV. The transitions between bands are smeared by 0.1 eV, and their lifetimes, which would smooth peaks and dips, are left out.", "A reflectance is a flat surface's at normal incidence, and the colour is that of its mirror reflection in daylight. They and ε are means over polarisations. The film is free-standing and has that mean ε, and the sunlight is AM1.5G. The sphere is far smaller than the wavelength, and a value for a range is a mean over photon energy. The dip is the lowest clear local minimum from 390 to 750 nm, and its place is only rough.", "The lowest plasmon is taken as the first energy at which ε₁ rises through zero with an ε₂ under 2, or under 5 if that zero is sharp. The strongest peak of energy loss can lie far higher. Over 8 eV ε₁ often grazes zero, so the plasmon can be many eV wide, and another zero could have counted. Its energy hasn't been tested against measurement."], "caution": "The crystal's structure or ground state is in some doubt; see the notes after the results.", "values": {"unscreened_plasma_energy_of_free_electrons_eV": 2.89, "least_unscreened_plasma_energy_over_polarisations_eV": 0.78, "polarisation_of_plasmon_and_onset": "across c", "lowest_plasmon_eV": 11.49, "interband_onset_eV": null, "reflectance_percent": {"450 nm": 42, "550 nm": 37, "633 nm": 35, "650 nm": 36}, "permittivity_at_633_nm": {"ε1": 4.9, "ε2": 12}, "dip_in_reflectance": {"wavelength_nm": 620, "reflectance_percent": 34}, "interband_ε2": {"0.5 eV": 12, "0.75 eV": 15, "1 eV": 20, "1.25 eV": 12, "1.5 eV": 10, "2 eV": 12, "3 eV": 14, "5 eV": 4.2}, "colour_CIELAB": {"L*": 67, "a*": 2, "b*": -7, "C*": 7}, "sunlight_absorbed_by_an_opaque_piece_percent": 54, "daylight_through_a_10_nm_film_percent": 35, "width_of_hyperbolic_range_eV": 0.14, "absorption_of_a_small_sphere_in_water_um2_per_um3": {"400 to 700 nm": 13, "700 to 1350 nm": 9.9}, "mean_interband_ε2_from_800_to_2500_nm": 14}, "structure": {"cell": {"a": 4.922, "c": 73.059}, "sites": [["Na", "6c", 0, 0, 0.0462], ["Na", "6c", 0, 0, 0.244], ["Li", "6c", 0, 0, 0.2018], ["Li", "6c", 0, 0, 0.2852], ["Li", "6c", 0, 0, 0.323], ["Li", "6c", 0, 0, 0.4399], ["Li", "6c", 0, 0, 0.477], ["Sn", "6c", 0, 0, 0.1198], ["Sn", "6c", 0, 0, 0.1594], ["Sn", "6c", 0, 0, 0.3616], ["Sn", "6c", 0, 0, 0.3996]], "relaxed_in": "r²SCAN", "starting_structure": "a measured one from the Crystallography Open Database"}, "ground_state": {"method": "r²SCAN", "program": "dft", "energy_above_hull_meV_per_atom": 88, "magnetic_order": "none"}, "notes_on_the_results": {"notes": ["The free electrons' plasma energy is 2.89 eV (3.5 across c and 0.8 along c). The plasmon is given for light polarised across c, where the crystal conducts best. That polarisation's ε₁ first rises through zero at 1.68 eV, but with an ε₂ of 7.1 that is too damped to count as a plasmon. The lowest zero that is sharp, or has little loss, is the plasmon at 11.49 eV.", "Up to 8 eV, the mean ε₂ of the transitions between bands has local peaks of 21 at 0.9 eV and 16 at 3.4 eV. For light polarised across c, the ε₂ of the transitions between bands is already over 1 at 0.3 eV, the lowest energy that is looked at, so no onset is given. A clear window, in which it stays under 1 just above the plasmon, is looked for only where the plasmon lies under 5 eV.", "At 633 nm, by axis, ε is 2.7 + 5.5i across c and 9.2 + 25i along c. Depending on the polarisation, it reflects 26% across c and 53% along c, a contrast of 27 points.", "Between 0.5 and 5 eV, a small sphere of it in water absorbs with its most prominent peak at 1.76 eV, where its cross-section for each volume is 15 μm² per μm³ and ε is 0.64 + 6.5i for the polarisation that absorbs most. By 5 eV that cross-section has risen further, to 117. The sphere's plasmon needs ε₁ near −3.5 and a small ε₂.", "From 0.50 eV to 0.64 eV the crystal is hyperbolic: ε₁ is negative for one polarisation and positive for another, and in both larger in size than ε₂. The loss matters least at 0.53 eV, where ε is −33 + 19i across c and 16 + 8.8i along c. Its lower end is set by the positive ε₁, and just beyond it ε is 13 + 13i along c. Its upper end is set by the negative ε₁, and just beyond it ε is −14 + 15i across c.", "The remaining notes are on the crystal's structure and ground state.", "The crystal's relaxation moved far from the starting structure.", "Its volume ends 11% larger than in the measured structure from which it began, which is beyond the usual error."]}, "run_times": {"this_property": ["r²SCAN single point with independent-particle optics (22 atoms, 169 k-points, 234 bands, k·p interpolation between the k-points): 42 s on 16 vCPUs (AMD EPYC)."]}}